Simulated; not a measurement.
{"formula": "CeB6", "space_group": "Pm-3m", "property": "sound speeds, the Debye temperature, and rough estimates of the thermal conductivity", "method": {"name": "Christoffel's equation for sound, starting from the crystal as relaxed in vdW-DF3-opt2", "program": "VASP 6.6.1", "run_in": "vdW-DF3-opt2", "by_quantity": ["Debye temperature, longitudinal speed of sound, transverse speed of sound: vdW-DF3-opt2, from the elastic constants"], "in_general": "The elastic constants, from strained cells in the ground state's own method, give the speeds and the Debye temperature. Cahill's model gives the conductivity of a glass, and Slack's formula a rough one for the crystal, with no scattering calculated and the anharmonicity guessed from Poisson's ratio. In our test on 51 measured crystals, with r²SCAN's elastic constants, Slack's was typically off by a factor of 2.6, either way. The ground state's own program gives the stresses. Our own scripts fit the elastic constants to them, and apply the published formulas."}, "structure": {"cell": {"a": 4.102}, "sites": [["Ce", "1a", 0, 0, 0], ["B", "6f", 0.1982, 0.5, 0.5]], "relaxed_in": "vdW-DF3-opt2", "starting_structure": "a measured one from the Crystallography Open Database"}, "values": {"longitudinal_sound_speed_of_a_polycrystal_in_km/s": 8.33, "shear_sound_speed_of_a_polycrystal_in_km/s": 5.02, "Debye_mean_of_the_sound_speeds_in_km/s": 5.37, "highest_sound_speed_in_any_direction_in_km/s": 9.99, "lowest_sound_speed_in_any_direction_in_km/s": 3.99, "acoustic_impedance_of_a_polycrystal_in_MRayl": 41.1, "Debye_temperature_from_the_elastic_constants_in_K": 745, "least_lattice_thermal_conductivity_at_300_K_by_Cahill's_model_in_W/(m_K)": 1.58, "lattice_thermal_conductivity_at_300_K_by_Slack's_formula_in_W/(m_K)": null}, "notes_on_the_results": {"notes": ["Sound, from the elastic constants by VASP's vdW-DF3-opt2: in a polycrystal 8.33 km/s lengthwise and 5.02 in shear, from a bulk modulus of 176 GPa, a shear modulus of 124 GPa and a density of 4.93 g/cm³. Its acoustic impedance is 41.1 MRayl.", "The three waves' speeds in km/s are 9.99, 3.99 and 3.99 along a. Over all directions they range from 3.99 to 9.99.", "Debye temperature: 745 K, from a mean speed of 5.37 km/s, which is over the single crystal's directions and weights the slowest waves most.", "Cahill's model gives 1.58 W/(m K) at 300 K for the conductivity that its lattice would have as a glass, which is roughly the least that it could have.", "In vdW-DF3-opt2 it is a metal, whose electrons carry and scatter heat, so Slack's estimate is left out."]}, "run_times": {"this_calculation": ["The learned potential PET-OMat, finite-difference Hessian to precondition DFT's relaxation, 3 runs (7 atoms): 10 s each on 4 vCPUs (AMD EPYC), summing to 30 s.", "VASP, vdW-DF3-opt2 relaxation in a fixed cell for the elastic constants, 3 runs (7 atoms, 17×17×17 k-mesh, spin-polarised): from 2.1 min (2 steps) to 24 min (3 steps) on 16 vCPUs, summing to 40 min.", "Together these used 11 vCPU-hours."]}}